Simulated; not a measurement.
{"formula": "Fe3O4", "space_group": "Fd-3m", "property": "the optical frequencies, with the atoms that move in each", "method": {"name": "lattice dynamics at Γ, starting from the crystal as relaxed in vdW-DF-cx", "program": "VASP 6.6.1", "run_in": "vdW-DF-cx", "as_run": ["VASP calculated the vibrations at Γ from displacements in vdW-DF-cx, for the relaxed crystal, in its magnetic order."], "in_general": "The harmonic frequencies at the zone centre of the primitive cell are calculated in the ground state's own method and magnetic order, for a metal or an insulator. They leave out the longitudinal shift, anharmonicity and the rest of the zone, so they can't show that a crystal is stable. Against 15 or more crystals' measurements, r²SCAN's and HSE06's highest frequency was typically 2 or 3% off, more if soft. Our DFT code gives the force constants, or VASP the forces on displaced atoms, from which our own scripts take them. The scripts impose the crystal's symmetry and the acoustic sum rule, and find the modes.", "caveats": ["The ground state's runs didn't search the filling of the open d or f shell, so a state of lower energy, perhaps with a gap, may have been missed."]}, "notes": ["VASP calculated the vibrations at Γ from displacements in vdW-DF-cx, for the relaxed crystal, in its magnetic order."], "values": {"lowest_optical_vibration_at_Γ_in_cm⁻¹": 139, "highest_vibration_at_Γ_without_the_longitudinal_shift_in_cm⁻¹": 624}, "structure": {"origin_choice": 2, "cell": {"a": 8.294}, "sites": [["Fe", "8a", 0.125, 0.125, 0.125], ["Fe", "16d", 0.5, 0.5, 0.5], ["O", "32e", 0.2545, 0.2545, 0.2545]], "relaxed_in": "vdW-DF-cx", "starting_structure": "a measured one from the Crystallography Open Database"}, "notes_on_the_results": {"notes": ["Optical vibrations at Γ in cm⁻¹, each with the element that has the largest share of its kinetic energy: 139 (×3, 90% Fe), 159 (×3, 86% Fe), 180 (×2, 98% Fe), 201 (×3, 79% Fe), 275 (×2, 100% O), 278 (×3, 100% O), 290 (96% Fe), 330 (×3, 71% O), 331 (×3, 98% Fe), 359 (×3, 90% O), 408 (×3, 92% O), 429 (×2, 98% O), 552 (×3, 87% O), 566 (×3, 86% O), 612 (100% O), 624 (96% O).", "Each element's frequency in cm⁻¹, if one of its atoms moved in every primitive cell, all in step, with the other atoms held, as a root mean square over sites and directions: Fe 251 and O 419. The root mean square of all the frequencies at Γ, with the three acoustic ones as zero, is 357 cm⁻¹."]}, "run_times": {"this_calculation": ["VASP, vdW-DF-cx forces in one displaced cell for Γ phonons, 4 runs (14 atoms, 9×9×9 k-mesh, spin-polarised): 15 to 24 min each on 16 vCPUs (AMD EPYC), summing to 79 min."]}}